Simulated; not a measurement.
{"formula": "Sr2PdF6", "space_group": "Cmce", "property": "relaxed structure and formation energy", "method": {"name": "r²SCAN", "program": "dft", "known_error": "On oxides and halides in our tests, it missed measured formation enthalpies by 0.07 eV per atom and volumes by 1% on average. Its competing phases and elements may have used any of our builds. Put on one zero, their energies agreed within 0.13 meV per atom in nine of ten, but about one magnetic run in fifty ended in another state."}, "notes": ["A learned potential took the relaxation's first steps, and DFT finished it. No distortion of lower symmetry was looked for, except any that an order of spins or orbitals brings, so the crystal may be unstable against one.", "The hull is built from a list of measured and predicted phases of these elements, in the same method. Most of those were relaxed by a learned potential and then loosely by DFT, which in a few left the potential's cell as it was.", "In our tests the cohesive energies of 22 transition metals missed by 0.4 eV per atom on average, and a compound carries its elements' errors in proportion.", "A label such as F1 counts that element's sites, in the structure's order.", "The formation energy is relative to fcc Sr (ferromagnetic in r²SCAN, unlike the real metal; the moments lower that metal by about 8 meV per Sr atom), fcc Pd (ferromagnetic in r²SCAN, unlike the real metal; the moments lower that metal by about 10 meV per Pd atom) and F₂ molecules.", "Our list of phases has no other structure of this formula, so none was compared.", "In our tests on compounds of Rh, Ir, Pd, Pt or Au with oxygen or a halogen, the gap in r²SCAN was typically 30 to 50% narrower than HSE06's, which may itself be too wide."], "structure": {"cell": {"a": 16.567, "b": 5.811, "c": 5.806}, "sites": [["Sr", "8d", 0.3362, 0, 0], ["Pd", "4a", 0, 0, 0], ["F", "8e", 0.25, 0.2417, 0.25], ["F", "16g", 0.0861, 0.1673, 0.8322]], "relaxed_in": "r²SCAN", "before_relaxation": {"source": "a guess, made by putting other elements into another crystal's structure, and relaxing or resizing it with learned potentials", "space_group": "Cmce", "cell": {"a": 16.398, "b": 5.831, "c": 5.825}, "sites": [["Sr", "8d", 0.3364, 0, 0], ["Pd", "4a", 0, 0, 0], ["F", "8e", 0.25, 0.2422, 0.25], ["F", "16g", 0.0859, 0.1682, 0.8314]]}}, "values": {"formation_energy_eV_per_atom": -3.304, "energy_above_hull_meV_per_atom": 1, "cohesive_energy_eV_per_atom": 4.74, "band_gap_eV": 2.02, "gap_is_direct": false, "least_direct_gap_eV": 2.04, "density_g_per_cm3": 4.7, "volume_Å3_per_atom": 15.53, "magnetic_order": "none", "dimensions_of_bonding": 3, "is_polar": false, "nearest_neighbours_Å": {"Pd–F": 1.98, "Sr–F": 2.47}, "neighbours": {"Sr": "8 F at 2.47 to 2.53 Å", "Pd": "4 F at 1.98 Å [PdF₄ square]", "F1": "4 Sr (2 at 2.47 and 2 at 2.53 Å)", "F2": "1 Pd at 1.98 Å and 2 Sr at 2.51 and 2.52 Å"}, "shortest_distances_of_other_pairs_Å": {"Sr–Pd": 3.97}, "lowest_mixture_of_other_formulas": [{"formula": "SrPdF4", "space_group": "I4/mcm", "share_of_atoms": 0.667, "formation_energy_eV_per_atom": -2.837, "structure_is_from": "the Materials Project"}, {"formula": "SrF2", "space_group": "Fm-3m", "share_of_atoms": 0.333, "formation_energy_eV_per_atom": -4.24, "structure_is_from": "the Materials Project"}], "energy_above_that_mixture_meV_per_atom": 1}, "notes_on_the_results": {"notes": ["Through its 8 F, Sr shares edges with 8 Sr, and corners with 4 Pd. Through its 4 F, Pd shares corners with 8 Sr.", "The relaxed crystal is itself among the listed phases, one built by analogy with a form of Ba₂PdF₆.", "No moments survive from a start with parallel spins.", "The band gap is indirect, from the zone-boundary point k = (1, 0, 0) to a point near k = (0, 0.5, 0.4). The least direct gap lies at a point near k = (0.08, 0.43, 0.43). Here k is in the reciprocal axes of the conventional cell."]}, "run_times": {"relaxation_and_ground_state": ["The learned potential PET-MAD, first guess at the structure, which DFT may not use (18 atoms): 17 s on 4 vCPUs (AMD EPYC).", "r²SCAN single point, 2 runs (18 atoms): 14 s (36 k-points, spin-polarised) and 18 s (160 k-points) on 4 vCPUs (AMD EPYC).", "r²SCAN relaxation (18 atoms, 36 k-points, 5 steps): 15 s on 4 vCPUs (AMD EPYC).", "r²SCAN single point with band energies (18 atoms, 36 k-points, bands at 64 k-points): 13 s on 16 vCPUs (AMD EPYC).", "r²SCAN single point with band energies (18 atoms, 36 k-points, bands at 15 k-points): 14 s on 4 vCPUs (AMD EPYC).", "Together these used 8.7 vCPU-minutes."]}}